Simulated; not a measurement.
{"formula": "LaY15O24", "space_group": "C2", "property": "relaxed structure and formation energy", "method": {"name": "r²SCAN", "program": "dft", "known_error": "On oxides and halides in our tests, it missed measured formation enthalpies by 0.07 eV per atom and volumes by 1% on average. Its competing phases and elements may have used any of our builds. Put on one zero, their energies agreed within 0.13 meV per atom in nine of ten, but about one magnetic run in fifty ended in another state."}, "notes": ["A learned potential took the relaxation's first steps, and DFT finished it. No distortion of lower symmetry was looked for, except any that an order of spins or orbitals brings, so the crystal may be unstable against one.", "The hull is built from a list of measured and predicted phases of these elements, in the same method. Most of those were relaxed by a learned potential and then loosely by DFT, which in a few left the potential's cell as it was.", "In our tests the cohesive energies of 22 transition metals missed by 0.4 eV per atom on average, and a compound carries its elements' errors in proportion.", "A label such as Y1 counts that element's sites, in the structure's order.", "The formation energy is relative to double hcp La, hcp Y (ferromagnetic in r²SCAN, unlike the real metal; the moments lower that metal by about 40 meV per Y atom) and O₂ molecules.", "Our list of phases has no other structure of this formula, so none was compared.", "The gap in r²SCAN is typically 20 to 30% too narrow, by our tests."], "values": {"formation_energy_eV_per_atom": -3.853, "energy_above_hull_meV_per_atom": 7, "cohesive_energy_eV_per_atom": 7.2, "band_gap_eV": 4.52, "gap_is_direct": false, "least_direct_gap_eV": 4.57, "density_g_per_cm3": 5.09, "volume_Å3_per_atom": 15.14, "magnetic_order": "none", "dimensions_of_bonding": 3, "is_polar": true, "nearest_neighbours_Å": {"Y–O": 2.23, "La–O": 2.35}, "neighbours": {"La": "6 O (2 at 2.35, 2 at 2.39 and 2 at 2.46 Å)", "Y1, Y2, Y3, Y4, Y5, Y6, Y7, Y8 and Y9": "6 O at 2.23 to 2.36 Å", "O1, O2, O3, O5, O6, O7, O9, O10 and O11": "4 Y at 2.23 to 2.36 Å", "O4, O8 and O12": "3 Y at 2.24 to 2.33 Å and 1 La at 2.35 to 2.46 Å"}, "shortest_distances_of_other_pairs_Å": {"Y–Y": 3.5, "La–Y": 3.59}, "lowest_mixture_of_other_formulas": [{"formula": "Y2O3", "space_group": "Ia-3", "share_of_atoms": 0.938, "formation_energy_eV_per_atom": -3.871, "structure_is_from": "the Materials Project"}, {"formula": "La2O3", "space_group": "P-3m1", "share_of_atoms": 0.062, "formation_energy_eV_per_atom": -3.683, "structure_is_from": "the Materials Project"}], "energy_above_that_mixture_meV_per_atom": 7}, "structure": {"cell": {"a": 15.03, "b": 10.663, "c": 10.654, "beta": 134.82}, "sites": [["La", "2a", 0, 0.0006, 0], ["Y", "2a", 0, 0.5058, 0], ["Y", "2b", 0, 0.4396, 0.5], ["Y", "2b", 0, 0.9404, 0.5], ["Y", "4c", 0.0324, 0.7202, 0.2847], ["Y", "4c", 0.0342, 0.2244, 0.7833], ["Y", "4c", 0.2473, 0.2197, 0.745], ["Y", "4c", 0.2476, 0.4712, 0.5282], ["Y", "4c", 0.2491, 0.4733, 0.033], ["Y", "4c", 0.2486, 0.7244, 0.7482], ["O", "4c", 0.1087, 0.0923, 0.7068], ["O", "4c", 0.1094, 0.3534, 0.0115], ["O", "4c", 0.1092, 0.5925, 0.5117], ["O", "4c", 0.1159, 0.8459, 0.2209], ["O", "4c", 0.117, 0.3217, 0.4773], ["O", "4c", 0.1201, 0.6255, 0.981], ["O", "4c", 0.1195, 0.8224, 0.7605], ["O", "4c", 0.1243, 0.1264, 0.2712], ["O", "4c", 0.1506, 0.5792, 0.2806], ["O", "4c", 0.151, 0.8633, 0.5222], ["O", "4c", 0.1537, 0.3634, 0.7831], ["O", "4c", 0.158, 0.0887, 0.0239]], "relaxed_in": "r²SCAN", "before_relaxation": {"source": "a guess, made by putting other elements into another crystal's structure, and relaxing or resizing it with learned potentials", "space_group": "C2", "cell": {"a": 15.043, "b": 10.666, "c": 10.659, "beta": 134.86}, "sites": [["La", "2a", 0, 0, 0], ["Y", "2a", 0, 0.5055, 0], ["Y", "2b", 0, 0.4399, 0.5], ["Y", "2b", 0, 0.9408, 0.5], ["Y", "4c", 0.0322, 0.7203, 0.2845], ["Y", "4c", 0.0339, 0.2244, 0.7831], ["Y", "4c", 0.2476, 0.2201, 0.7453], ["Y", "4c", 0.2476, 0.4711, 0.5279], ["Y", "4c", 0.2491, 0.4736, 0.0327], ["Y", "4c", 0.2486, 0.7241, 0.7485], ["O", "4c", 0.1087, 0.0927, 0.7067], ["O", "4c", 0.1094, 0.3532, 0.0113], ["O", "4c", 0.1093, 0.5925, 0.5118], ["O", "4c", 0.1158, 0.8458, 0.2208], ["O", "4c", 0.1172, 0.3217, 0.4773], ["O", "4c", 0.12, 0.6259, 0.981], ["O", "4c", 0.1196, 0.8225, 0.7611], ["O", "4c", 0.1242, 0.1262, 0.2707], ["O", "4c", 0.1507, 0.5792, 0.2806], ["O", "4c", 0.1511, 0.8634, 0.5226], ["O", "4c", 0.1541, 0.3638, 0.7832], ["O", "4c", 0.1577, 0.0885, 0.0237]]}}, "notes_on_the_results": {"notes": ["Through its 6 O, La shares edges with 6 Y, and corners with 6 Y. Through its 6 O, each Y shares edges with 0 to 1 La and 5 to 6 Y, and corners with 0 to 1 La and 5 to 6 Y (Y–O–Y 123 to 128°).", "The relaxed crystal is itself among the listed phases, one built by analogy with a form of SmY₁₅O₂₄.", "No moments survive from a start with parallel spins.", "The band gap is indirect, from a point near k = (0, 0.57, 0) to Γ. The least direct gap lies at Γ. Here k is in the reciprocal axes of the conventional cell."]}, "run_times": {"relaxation_and_ground_state": ["The learned potential PET-MAD, first guess at the structure, which DFT may not use (40 atoms): 11 s on 4 vCPUs (Intel Xeon).", "r²SCAN single point, 2 runs (40 atoms): 27 s (24 k-points, spin-polarised) and 33 s (4×4×4 k-mesh) on 16 vCPUs (AMD EPYC).", "r²SCAN relaxation (40 atoms, 24 k-points, 4 steps): 22 s on 16 vCPUs (AMD EPYC).", "r²SCAN single point with band energies, 2 runs (40 atoms, 24 k-points): 17 s (bands at 15 k-points) and 58 s (bands at 69 k-points) on 16 vCPUs (AMD EPYC).", "Together these used 43 vCPU-minutes."]}}